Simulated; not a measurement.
{"property": "hyperfine couplings of a paramagnetic defect, as ESR and ENDOR would see them", "host": "wurtzite GaN", "formula": "GaN", "defect": "Fe on a site of Ga next to Si on a site of Ga", "symbol": "Fe_Ga–Si_Ga", "charge": 0, "spin_S": "2", "method": "Every coupling is calculated by DFT, and not measured, in the plane-wave PAW program VASP 6.6.1 (a patched build), with the tensors as in Szász, Hornos, Marsman and Gali (Phys. Rev. B 88, 075202). Each is under its method's name: the screened hybrid HSE06; DD-PBE0, an unscreened hybrid with a share of 1/ε∞ = 0.184 of exact exchange (with ε∞ from r²SCAN in our DFT code); the meta-GGA r²SCAN; or the GGA PBEsol. With less exact exchange a trapped carrier tends to spread further. The cell has 156 sites, on r²SCAN's lattice from our DFT code, with one mean-value k-point, a cutoff of 405 eV and the PAW files Fe_pv, Ga_d_GW, N and Si_GW. The starting structure and the spin came from an earlier search over sites, shapes and spins, in r²SCAN and HSE06 in our DFT code. HSE06 relaxed it at that spin, aiming at forces under 0.05 eV/Å. Each method was then made self-consistent at that one structure and spin, from HSE06's orbitals. To show the one k-point's error, which is probably smaller in the hybrids, PBEsol was also run on a 2×2×2 Monkhorst–Pack mesh. The contact term includes VASP's perturbative term for the core's polarisation at Fe and N, which VASP finds with a GGA's potential in every method. It leaves out the frozen core's polarisation at Ga and Si. No zero-field splitting is given, since this method can't give one for spins on heavier atoms or on separate anions. The calculation is scalar-relativistic, with no spin–orbit coupling, and so has no g shift and no orbital term. It has no vibrations either. Nuclear spins, moments and abundances are from EasySpin's table, after Stone (IAEA INDC(NDS)-0658 and 0650).", "lab_check": "For transition-metal guests' own nuclei, the method missed its check against 28 measured couplings: HSE06's median error in a coupling's size was 39%, with 8 within 30%. DD-PBE0's was 39%, r²SCAN's 51% and PBEsol's 48%. Even the 16 d³ and d⁵ ions of V to Fe, which have little orbital moment, were all too small in size in HSE06, by 30 to 57%. The 5 d⁷ and d⁸ ions of Co, Ni and Cu, whose orbital term is left out, were all too large, by 15 to 216%. For nuclei other than transition-metal guests' own, the method passed its check against 73 measured couplings of 45 centres: HSE06's median error in a coupling's size was 7%, with 65 within 30%. DD-PBE0's was 7%, r²SCAN's 10% and PBEsol's 19%. HSE06's median error in 16 measured quadrupole couplings' sizes was 8%, and 58 of 71 centres had the point group of their source's model. Signs weren't checked, and many of the measured values were read from abstracts or from others' tables. Another 8 measured centres have no finished calculation.", "known_error": "In tests in HSE06 on a few centres, the largest coupling of the atom with the most spin changed by up to 7% in a cell twice as large (5 centres, in SiC, AlN, Si₃N₄ and HfO₂), by up to 3% with a higher cutoff and finer grids (9 centres), and by under 1% when relaxed further (10). In the first two of those tests, weaker couplings changed by up to 11% and 6%. All of those were at the Γ point. For five more centres in smaller cells of InGaZnO₄, In₂O₃ and ZnO, three of them at a mean-value point, the higher cutoff and finer grids changed none by over 4%. In narrower gaps the spin reaches further, and the errors are larger: for Se⁺ in Si, in PBEsol, 512 sites on a mesh changed the nearest Si's coupling by about 20%, and a weaker one by over a factor of two. Each PAW file was tested on a few small radicals or free ions, against all-electron X2C in PySCF in the same functional, with the coupling's operator by our own code. Each isotope below has VASP's error in a for the worst test with s-like spin, and for the worst with pure p or d spin, whose a comes from polarisation alone, where there was such a test. Those errors are percentages of the all-electron HSE06 value, and a positive one lies on the side away from zero. With p or d spin, much of r²SCAN's and PBEsol's difference from HSE06 in a is this error in the core's treatment, so b and the atoms' spins compare the functionals more fairly. The field gradients weren't tested in that way. Quadrupole couplings of B, Zn, Ga, Ge and In may be somewhat off. Searching 61 defects again, with three times the random moves, found a lower state at 7 of their 183 stable charges (4%).", "definitions": "Couplings are for H = S·A·I, with the state's whole spin S, and include the sign of the isotope's magnetic moment. The isotropic part a is the contact term. The axial part b is half of the dipolar principal value of largest size, so an axial tensor has a + 2b along its axis and a − b across it. At g = 2, 28.0 MHz splits a line by 1 mT. Vzz is the electric field gradient's principal value of largest size, and η is |Vxx − Vyy|/|Vzz|. In the methods other than HSE06, b and Vzz are from the principal values whose axes lie nearest to HSE06's. An atom's spin is the net spin, in electrons, of all the space that is nearer to it than to any other atom, so a vacancy's is shared among its neighbours. The parts by angular momentum are those within its PAW sphere, which misses much of a diffuse orbital and can take in some of a neighbour's. Places are in Å from the defect's middle. They and the axes are in the Cartesian frame of the primitive cell below. A small v is a vacancy.", "notes": ["Spin lies in the d shell of Fe. Except in high-spin d⁵ and octahedral d³, the missing orbital term can change its couplings by up to a factor of three, or even their sign."], "structure_in_HSE06": {"in_words": "One Fe lies on a 4-fold site of Ga, with 4 N at 2.02 to 2.12 Å. One Si lies on a 4-fold site of Ga, with 4 N at 1.74 to 1.80 Å. Those two atoms are 3.20 Å apart.", "atoms_as_element_x_y_z_spin": ["Fe 0.81 1.38 -0.01 3.65", "Si -0.81 -1.38 0.01 0.01", "N -0.87 0.25 -0.60 0.05", "N 0.66 -2.22 -0.57 0.00", "N -2.26 -2.25 -0.57 0.00", "N -0.80 -1.38 1.80 0.00", "N 2.46 0.42 -0.66 0.07", "N 0.80 3.30 -0.64 0.06", "N 0.79 1.39 2.05 0.06"]}, "spin_on_all_atoms_by_element": {"HSE06": {"Fe": 3.65, "Ga": 0.07, "N": 0.28, "Si": 0.01}, "DD-PBE0": {"Fe": 3.6, "Ga": 0.07, "N": 0.31, "Si": 0.01}, "r²SCAN": {"Fe": 3.55, "Ga": 0.08, "N": 0.37, "Si": 0.01}, "PBEsol": {"Fe": 3.42, "Ga": 0.11, "N": 0.46, "Si": 0.01}, "PBEsol on the mesh": {"Fe": 3.42, "Ga": 0.11, "N": 0.46, "Si": 0.01}}, "isotopes": {"⁵⁷Fe": {"I": "1/2", "γ/2π_MHz/T": 1.379, "natural_abundance_percent": 2.119, "tests_on_radicals": {"with pure d spin": {"all_electron_a_in_HSE06_MHz": -40.0, "VASP's_error_percent": {"HSE06": -3, "r²SCAN": 23, "PBEsol": 2}}}}, "²⁹Si": {"I": "1/2", "γ/2π_MHz/T": -8.465, "natural_abundance_percent": 4.6832, "tests_on_radicals": {"with s-like spin": {"all_electron_a_in_HSE06_MHz": -416, "VASP's_error_percent": {"HSE06": 1, "r²SCAN": -5, "PBEsol": 2}}, "with pure p spin": {"all_electron_a_in_HSE06_MHz": -145, "VASP's_error_percent": {"HSE06": 3, "r²SCAN": -15, "PBEsol": 8}}, "VASP's_error_in_b_in_HSE06_percent": -1}}, "⁶⁹Ga": {"I": "3/2", "γ/2π_MHz/T": 10.248, "Q_barn": 0.171, "natural_abundance_percent": 60.108, "tests_on_radicals": {"with s-like spin": {"all_electron_a_in_HSE06_MHz": 1783, "VASP's_error_percent": {"HSE06": -1, "r²SCAN": -3, "PBEsol": 0}}, "with pure p spin": {"all_electron_a_in_HSE06_MHz": -310, "VASP's_error_percent": {"HSE06": 22, "r²SCAN": 31, "PBEsol": 5}}, "VASP's_error_in_b_in_HSE06_percent": -2}}, "¹⁴N": {"I": "1", "γ/2π_MHz/T": 3.078, "Q_barn": 0.02044, "natural_abundance_percent": 99.632, "tests_on_radicals": {"with s-like spin": {"all_electron_a_in_HSE06_MHz": 127, "VASP's_error_percent": {"HSE06": 2, "r²SCAN": 13, "PBEsol": 5}}, "with pure p spin": {"all_electron_a_in_HSE06_MHz": 26.2, "VASP's_error_percent": {"HSE06": 6, "r²SCAN": 67, "PBEsol": 22}}, "VASP's_error_in_b_in_HSE06_percent": 3}}}, "about_the_shells": "No symmetry was imposed on the runs. The approximate point group has those of the crystal's operations that keep the nearby atoms within 0.07 Å (0.2 Å in a flexible network, if its bonds match), and the main spins and their couplings within 15%, in HSE06 or on a mesh if one was run. Spins and tensors are averaged over it, since the supercell and its k-point often have less symmetry than the defect. Where they split like nuclei by more than that, the group found is too low. A shell is the nuclei of one element that lie about as far from the defect's middle and whose principal values match within about 5% of the largest, by symmetry or by chance. Its values are their mean, and its place, neighbours and axis are those of one of them. Only the defect's own atoms, those with the most spin and the most strongly coupled are given, and none that lies nearly as close to the defect's image in the next cell. The values are for one frozen structure, whose spin can be gathered on fewer atoms than ESR finds. A real centre that hops or tunnels between like distortions shows their average, and one on another of the host's sites may differ.", "approximate_point_group": "C1", "shells": [{"nucleus": "⁵⁷Fe", "count": 1, "role": "the defect's own and the one with the most spin in HSE06", "place_Å": "0.81 1.38 -0.01", "neighbours": "4 N at 2.02 to 2.12 Å", "spin_on_each_atom": {"HSE06": 3.648, "DD-PBE0": 3.605, "r²SCAN": 3.551, "PBEsol": 3.423, "PBEsol on the mesh": 3.422}, "spin_in_its_sphere_in_HSE06": {"s": 0.022, "p": 0.063, "d": 3.453}, "isotropic_a_MHz": {"HSE06": -14.2, "DD-PBE0": -13.7, "r²SCAN": -10.3, "PBEsol": -11.2, "PBEsol on the mesh": -11.3}, "core's_part_of_a_in_HSE06_MHz": -29.6, "axial_b_MHz": {"HSE06": 5.6, "DD-PBE0": 5.5, "r²SCAN": 5.14, "PBEsol": 5.01, "PBEsol on the mesh": 4.99}, "principal_values_in_HSE06_MHz": [-22.1, -17.5, -3.04], "axis_of_b_in_HSE06": "-0.14 0.86 0.49"}, {"nucleus": "²⁹Si", "count": 1, "role": "the defect's own", "place_Å": "-0.81 -1.38 0.01", "from_the_nearest_atom_with_the_most_spin_Å": 3.2, "neighbours": "4 N at 1.74 to 1.80 Å", "spin_on_each_atom": {"HSE06": 0.006, "DD-PBE0": 0.007, "r²SCAN": 0.006, "PBEsol": 0.009, "PBEsol on the mesh": 0.009}, "spin_in_its_sphere_in_HSE06": {"p": 0.001, "d": 0.002}, "isotropic_a_MHz": {"HSE06": -0.66, "DD-PBE0": -0.71, "r²SCAN": -0.15, "PBEsol": -0.12, "PBEsol on the mesh": -0.11}, "axial_b_MHz": {"HSE06": -0.42, "DD-PBE0": -0.42, "r²SCAN": -0.42, "PBEsol": -0.41, "PBEsol on the mesh": -0.41}, "principal_values_in_HSE06_MHz": [-1.51, -0.33, -0.15], "axis_of_b_in_HSE06": "0.56 0.83 -0.03"}, {"nucleus": "⁶⁹Ga", "count": 1, "place_Å": "0.80 3.23 -2.56", "from_the_nearest_atom_with_the_most_spin_Å": 3.16, "neighbours": "4 N at 1.92 to 1.96 Å", "spin_on_each_atom": {"HSE06": 0.006, "DD-PBE0": 0.007, "r²SCAN": 0.008, "PBEsol": 0.01, "PBEsol on the mesh": 0.01}, "spin_in_its_sphere_in_HSE06": {"s": 0.002, "p": 0.003, "d": 0.002}, "isotropic_a_MHz": {"HSE06": 10.3, "DD-PBE0": 11.2, "r²SCAN": 12.4, "PBEsol": 14.5, "PBEsol on the mesh": 14.8}, "axial_b_MHz": {"HSE06": 0.78, "DD-PBE0": 0.81, "r²SCAN": 0.83, "PBEsol": 0.97, "PBEsol on the mesh": 0.97}, "principal_values_in_HSE06_MHz": [11.9, 9.92, 9.12], "axis_of_b_in_HSE06": "0.00 -0.18 0.98", "quadrupole_coupling_eQVzz/h_MHz": {"HSE06": -8.0, "DD-PBE0": -7.81, "r²SCAN": -7.25, "PBEsol": -6.9, "PBEsol on the mesh": -6.86}, "η_in_HSE06": 0.03}, {"nucleus": "⁶⁹Ga", "count": 1, "place_Å": "3.98 1.38 0.01", "from_the_nearest_atom_with_the_most_spin_Å": 3.17, "neighbours": "4 N at 1.92 to 1.96 Å", "spin_on_each_atom": {"HSE06": 0.008, "DD-PBE0": 0.008, "r²SCAN": 0.009, "PBEsol": 0.012, "PBEsol on the mesh": 0.012}, "spin_in_its_sphere_in_HSE06": {"s": 0.002, "p": 0.003, "d": 0.003}, "isotropic_a_MHz": {"HSE06": 9.36, "DD-PBE0": 10.2, "r²SCAN": 11.2, "PBEsol": 13.5, "PBEsol on the mesh": 13.1}, "axial_b_MHz": {"HSE06": 0.73, "DD-PBE0": 0.76, "r²SCAN": 0.78, "PBEsol": 0.9, "PBEsol on the mesh": 0.9}, "principal_values_in_HSE06_MHz": [10.8, 9.08, 8.19], "axis_of_b_in_HSE06": "0.92 0.31 0.26", "quadrupole_coupling_eQVzz/h_MHz": {"HSE06": -9.24, "DD-PBE0": -9.02, "r²SCAN": -8.53, "PBEsol": -7.97, "PBEsol on the mesh": -7.99}, "η_in_HSE06": 0.28}, {"nucleus": "⁶⁹Ga", "count": 1, "place_Å": "0.80 3.22 2.61", "from_the_nearest_atom_with_the_most_spin_Å": 3.2, "neighbours": "4 N at 1.91 to 1.96 Å", "spin_on_each_atom": {"HSE06": 0.005, "DD-PBE0": 0.006, "r²SCAN": 0.006, "PBEsol": 0.009, "PBEsol on the mesh": 0.009}, "spin_in_its_sphere_in_HSE06": {"s": 0.002, "p": 0.003, "d": 0.001}, "isotropic_a_MHz": {"HSE06": 8.02, "DD-PBE0": 8.71, "r²SCAN": 9.6, "PBEsol": 11.3, "PBEsol on the mesh": 11.3}, "axial_b_MHz": {"HSE06": 0.72, "DD-PBE0": 0.75, "r²SCAN": 0.77, "PBEsol": 0.9, "PBEsol on the mesh": 0.91}, "principal_values_in_HSE06_MHz": [9.47, 7.79, 6.81], "axis_of_b_in_HSE06": "0.02 0.88 0.47", "quadrupole_coupling_eQVzz/h_MHz": {"HSE06": -10.1, "DD-PBE0": -9.91, "r²SCAN": -9.51, "PBEsol": -8.82, "PBEsol on the mesh": -8.86}, "η_in_HSE06": 0.33}, {"nucleus": "⁶⁹Ga", "count": 1, "place_Å": "2.38 -1.35 0.02", "from_the_nearest_atom_with_the_most_spin_Å": 3.15, "neighbours": "4 N at 1.90 to 2.02 Å", "spin_on_each_atom": {"HSE06": 0.007, "DD-PBE0": 0.008, "r²SCAN": 0.009, "PBEsol": 0.012, "PBEsol on the mesh": 0.012}, "spin_in_its_sphere_in_HSE06": {"s": 0.002, "p": 0.002, "d": 0.003}, "isotropic_a_MHz": {"HSE06": 8.32, "DD-PBE0": 9.32, "r²SCAN": 9.97, "PBEsol": 13.8, "PBEsol on the mesh": 12.9}, "axial_b_MHz": {"HSE06": 0.55, "DD-PBE0": 0.56, "r²SCAN": 0.54, "PBEsol": 0.62, "PBEsol on the mesh": 0.64}, "principal_values_in_HSE06_MHz": [9.42, 8.23, 7.31], "quadrupole_coupling_eQVzz/h_MHz": {"HSE06": 20.0, "DD-PBE0": 19.8, "r²SCAN": 19.2, "PBEsol": 18.9, "PBEsol on the mesh": 18.9}, "η_in_HSE06": 0.9}, {"nucleus": "⁶⁹Ga", "count": 1, "place_Å": "-0.78 4.15 0.01", "from_the_nearest_atom_with_the_most_spin_Å": 3.2, "neighbours": "4 N at 1.91 to 1.96 Å", "spin_on_each_atom": {"HSE06": 0.007, "DD-PBE0": 0.007, "r²SCAN": 0.008, "PBEsol": 0.011, "PBEsol on the mesh": 0.011}, "spin_in_its_sphere_in_HSE06": {"s": 0.001, "p": 0.002, "d": 0.002}, "isotropic_a_MHz": {"HSE06": 6.37, "DD-PBE0": 7.11, "r²SCAN": 7.38, "PBEsol": 10.2, "PBEsol on the mesh": 9.59}, "axial_b_MHz": {"HSE06": 0.58, "DD-PBE0": 0.6, "r²SCAN": 0.6, "PBEsol": 0.68, "PBEsol on the mesh": 0.69}, "principal_values_in_HSE06_MHz": [7.54, 6.19, 5.39], "axis_of_b_in_HSE06": "0.70 -0.70 -0.11", "quadrupole_coupling_eQVzz/h_MHz": {"HSE06": -11.7, "DD-PBE0": -11.5, "r²SCAN": -11.1, "PBEsol": -10.5, "PBEsol on the mesh": -10.5}, "η_in_HSE06": 0.2}, {"nucleus": "¹⁴N", "count": 1, "place_Å": "0.79 1.39 2.05", "from_the_nearest_atom_with_the_most_spin_Å": 2.06, "neighbours": "3 Ga at 1.90 to 1.91 Å and 1 Fe at 2.06 Å", "spin_on_each_atom": {"HSE06": 0.055, "DD-PBE0": 0.062, "r²SCAN": 0.072, "PBEsol": 0.091, "PBEsol on the mesh": 0.091}, "spin_in_its_sphere_in_HSE06": {"s": 0.004, "p": 0.023}, "isotropic_a_MHz": {"HSE06": 2.98, "DD-PBE0": 3.1, "r²SCAN": 4.19, "PBEsol": 3.29, "PBEsol on the mesh": 3.3}, "core's_part_of_a_in_HSE06_MHz": -0.43, "axial_b_MHz": {"HSE06": 0.57, "DD-PBE0": 0.61, "r²SCAN": 0.68, "PBEsol": 0.74, "PBEsol on the mesh": 0.73}, "principal_values_in_HSE06_MHz": [4.13, 2.64, 2.18], "axis_of_b_in_HSE06": "0.01 -0.04 1.00", "quadrupole_coupling_eQVzz/h_MHz": {"HSE06": -1.31, "DD-PBE0": -1.28, "r²SCAN": -1.24, "PBEsol": -1.08, "PBEsol on the mesh": -1.07}, "η_in_HSE06": 0.18}], "agreement_between_methods": {"about": "Each is against HSE06. The overlap is 1 − Σ|s − s′|/Σ(|s| + |s′|) over all atoms, and is 1 where their spins are the same. The counts and the mean are over the shells above that have a principal value of 5 MHz or more in HSE06, and the mean is of the changes' sizes, in the principal value whose axis lies nearest to that of HSE06's largest.", "DD-PBE0": {"overlap_of_the_atoms'_spins": 0.99, "shells_with_the_same_sign_of_a": "6 of 6", "same_strongest_shell": true, "mean_change_in_the_largest_principal_value_percent": 8}, "r²SCAN": {"overlap_of_the_atoms'_spins": 0.98, "shells_with_the_same_sign_of_a": "6 of 6", "same_strongest_shell": true, "mean_change_in_the_largest_principal_value_percent": 18}, "PBEsol": {"overlap_of_the_atoms'_spins": 0.94, "shells_with_the_same_sign_of_a": "6 of 6", "same_strongest_shell": true, "mean_change_in_the_largest_principal_value_percent": 41}}, "host_crystal": {"space_group": "P6_3mc", "primitive_cell_Å": ["3.1839 0.0000 0.0000", "-1.5920 2.7574 0.0000", "0.0000 0.0000 5.1846"], "supercell_matrix": [[3, -1, 1], [-2, -3, 2], [1, -2, -2]], "nearest_image_Å": 12.6}, "run_times": ["a rough start in PBEsol or PBEsol+U, an HSE06 relaxation, and the couplings in HSE06 and then in the three other methods, and in PBEsol on a mesh, in VASP (156 atoms): 55,496 s on 32 vCPUs (AMD EPYC)."]}